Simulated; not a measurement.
{"formula": "Fe2RuGe", "space_group": "Pmmm", "property": "Mössbauer parameters", "of": {"nucleus": "99Ru"}, "method": {"name": "r²SCAN", "program": "dft", "known_error": "In our tests its isomer shifts missed 11 measured ones by 0.06 mm/s on average, of a range of 1.9."}, "notes": ["The parameters are for atoms at rest. Velocities are for the γ ray of 89.4 keV. The coupling is eQVzz, for the excited level's tabulated quadrupole moment Q of +231 mb (Stone, IAEA, INDC(NDS)-0833, 2021).", "The hyperfine field rests on the calculated magnetic order, leaves out its orbital and dipolar parts, which can be as large, and isn't given as a value. In our tests on two oxides, with parallel spins, it was 0.9 and 2.9 times the measured one.", "The isomer shift is against Ru metal, from the density at the nucleus by a straight line that is fitted to the measured shifts of 11 sites. Four of those are complex ions, which we calculated in salts of our own choice. We haven't compared this nucleus's calculated couplings with measured ones.", "The gradients are those of the magnetic state, whose order, uneven filling of the orbitals or slight distortion can give a site a gradient or an asymmetry that the structure's symmetry forbids.", "The remaining notes are on the crystal's structure and ground state.", "r²SCAN puts the magnetic metals Cr, Fe and Co too low in energy beside many of their compounds, so one that has been made can seem unstable, most of all where that element is among its competing phases.", "r²SCAN can give a metal moments that are too large, or that the real one lacks, and can choose the wrong order."], "values": {"sites": {"Ru": {"isomer_shift_mm_per_s": -0.38, "quadrupole_coupling_mm_per_s": -0.38, "Vzz_1e21_V_per_m2": -4.89, "asymmetry": 0.66, "Vzz_axis": "along c", "contact_hyperfine_field_T": null}}}, "structure": {"cell": {"a": 2.997, "b": 4.039, "c": 4.228}, "sites": [["Fe", "1a", 0, 0, 0], ["Fe", "1f", 0.5, 0.5, 0], ["Ru", "1d", 0.5, 0, 0.5], ["Ge", "1g", 0, 0.5, 0.5]], "relaxed_in": "r²SCAN", "starting_structure": "a calculated one from the Alexandria database"}, "ground_state": {"method": "r²SCAN", "program": "dft", "energy_above_hull_meV_per_atom": 98, "magnetic_order": "antiferromagnetic"}, "notes_on_the_results": {"notes": ["At Ru the calculation gives a contact hyperfine field of zero.", "By Löwdin's projections, Ru's d orbitals hold 7.58 electrons, and dxy + dx²−y² − (dxz + dyz)/2 − dz² is −0.07, with z along the axis of Vzz. These counts move charge from anions to cations, so they compare only between sites with like neighbours, and to about 0.03 electron. A positive imbalance makes Vzz more positive, but uneven p orbitals, which aren't counted, often outweigh it."]}, "run_times": {"this_property": ["r²SCAN single point with electric field gradients, 2 runs (8 atoms, spin-polarised): 54 s (1,836 k-points) and 61 s (3,724 k-points) on 16 vCPUs (Intel Xeon).", "r²SCAN single point (8 atoms, 1,920 k-points, spin-polarised): 35 s on 16 vCPUs (Intel Xeon).", "Together these used 40 vCPU-minutes."]}}